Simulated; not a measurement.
{"formula": "GdTaC2", "space_group": "R-3m", "property": "Bader charges", "method": {"name": "r²SCAN, with Bader's analysis of the density", "program": "our DFT code", "known_error": "In our tests on over 100 crystals, our DFT code's and VASP's mean charges of an element differed by 0.01 e in the median, and by about 0.3 e at most, in perchlorates, where our DFT code's match a calculation with all the electrons."}, "notes": ["A Bader charge is not an oxidation state: in a salt it's usually smaller, and in an alloy it also counts how the atoms share the space.", "Our own script averages the atoms' charges, and gives any maximum of the density on a bond between two like atoms of a non-metal or metalloid to those atoms.", "Electrons between the atoms, as in an electride, count as an atom's unless the density has a maximum there.", "The values leave out spin–orbit coupling.", "The remaining notes are on the crystal's structure and ground state.", "r²SCAN can choose the wrong magnetic order in a metal."], "caution": "The crystal's structure or ground state is in some doubt; see the notes after the results.", "values": {"mean_charges_e": {"Gd": 1.61, "Ta": 2.08, "C": -1.85}, "mean_basin_volumes_Å3": {"Gd": 14.6, "Ta": 11.5, "C": 13.7}}, "structure": {"cell": {"a": 3.306, "c": 16.963}, "sites": [["Gd", "3a", 0, 0, 0], ["Ta", "3b", 0, 0, 0.5], ["C", "6c", 0, 0, 0.2378]], "relaxed_in": "r²SCAN", "starting_structure": "a calculated one, made by putting other elements into a structure from the Materials Project or the Crystallography Open Database and relaxing it with the learned potential PET-OMat"}, "ground_state": {"method": "r²SCAN", "program": "our DFT code", "energy_above_hull_meV_per_atom": 0, "magnetic_order": "antiferromagnetic", "kind_of_order_is_decided_in_this_method": false}, "notes_on_the_results": {"notes": ["The remaining notes are on the crystal's structure and ground state.", "The magnetic order is undecided, since the lowest states are too close to rank with confidence."]}, "run_times": {"this_property": ["Our DFT code, r²SCAN single point with Bader charges (16 atoms, 1,024 k-points, spin-polarised): 2.2 min on 16 vCPUs (Intel Xeon)."]}}